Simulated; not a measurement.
{"formula": "Ba8NiPd2", "space_group": "C2/m", "property": "orbital make-up of the electronic states", "method": {"name": "r²SCAN+rVV10, with Löwdin's projections of the states", "program": "our DFT code", "known_error": "In our tests on 61 crystals, our DFT code and VASP agreed within 0.05 eV on a centre and 1 point on a share nine times in ten, but another choice of orbitals often changes a share by 10 to 60% of itself, and typically moves a centre by 0.1 eV, or by 0.3 for an early metal's d and 0.7 for a metal's p."}, "notes": ["Our DFT code projects the states on free atoms' orbitals, made orthogonal by Löwdin's method, and our own script averages over energy, so counts and shares are approximate.", "A shell's centre is the mean energy of the middle 80% of its filled states, over all its element's atoms, and its marks are the means around their 10% and 90% points. Its count includes its share of the bonds, so a formally empty shell has one too.", "Energies are from the Fermi level, and states are counted down to −12 eV, or −17 for Ba 5p. A shell may have gaps between its marks, so its centre is a mean and needn't be a level. Weight in a distant band can pull a mark far out, and the centre too.", "Densities of states are of both spins, and are converged to about 5%, except beside narrow peaks and in dips. Those at the Fermi level are averaged over about 0.1 eV, so beside a steep edge they take in its tail.", "The rest of the states lies in shells that aren't named, such as most elements' outer s, or in no orbital, as between the atoms. Most metals' empty p shells aren't projected on, so their neighbours' counts and shares take in part of that weight.", "The empty d shell of Ba is projected on for the shares, and not for the counts.", "The d shell of Ba is wide enough to take in part of the neighbours' states, so its weight at the Fermi level can be too high.", "These states are calculated without spin–orbit coupling, which would split Ba 5p.", "The remaining notes are on the crystal's structure and ground state.", "r²SCAN+rVV10 can give a metal moments that are too large, or that the real one lacks, and can choose the wrong order."], "caution": "The crystal's structure or ground state is in some doubt; see the notes after the results.", "structure": {"cell": {"a": 14.916, "b": 8.297, "c": 8.369, "beta": 88.3}, "sites": [["Ba", "4i", 0.1995, 0, 0.1135], ["Ba", "4i", 0.282, 0, 0.5943], ["Ba", "8j", 0.0326, 0.2419, 0.745], ["Ni", "2a", 0, 0, 0], ["Pd", "4i", 0.0927, 0, 0.4525]], "relaxed_in": "r²SCAN+rVV10", "starting_structure": "a calculated one from the Alexandria database"}, "values": {"filled_shells": {"Ba 5p": {"electrons_per_atom": 6.0, "centre_eV": -14.31, "lower_mark_eV": -14.6, "upper_mark_eV": -14.0}, "Ni 3d": {"electrons_per_atom": 9.2, "centre_eV": -1.55, "lower_mark_eV": -1.7, "upper_mark_eV": -1.4}, "Pd 4d": {"electrons_per_atom": 9.7, "centre_eV": -2.7, "lower_mark_eV": -3.3, "upper_mark_eV": -2.2}}, "states_at_the_fermi_level_per_eV_per_atom": 0.64, "mean_states_per_eV_per_atom_in_ranges_from_the_fermi_level": {"−1.5 to 0 eV": 0.83, "−0.3 to 0 eV": 0.8, "0 to 0.3 eV": 0.7, "0 to 1.5 eV": 1.28}, "shares_at_the_fermi_level_percent": {"Ba 5d": 74, "Ni 3d": 2, "Pd 4d": 2, "the rest": 22}, "states_at_the_fermi_level_per_eV_per_atom_of_its_element": {"Ba 5d": 0.65, "Ni 3d": 0.17, "Pd 4d": 0.072}}, "ground_state": {"method": "r²SCAN+rVV10", "program": "our DFT code", "energy_above_hull_meV_per_atom": 78, "magnetic_order": "ferromagnetic", "kind_of_order_is_decided_in_this_method": false}, "notes_on_the_results": {"notes": ["Within 1.5 eV of the Fermi level the density of states, per eV and atom and averaged over about 0.1 eV, is highest (3.39) at the lower end of that range. Within 1.5 eV of the Fermi level it is lowest (0.48) at −1.25 eV.", "The remaining notes are on the crystal's structure and ground state.", "The magnetic order is undecided, since no order with opposed spins was tried."]}, "run_times": {"this_property": ["Our DFT code, r²SCAN+rVV10 single point with density of states, 4 runs (11 atoms, 5×5×5 k-mesh, 648-point k-mesh for the density of states, spin-polarised): 7.4 to 28 min each on 16 vCPUs, summing to 53 min.", "Our DFT code, r²SCAN+rVV10 single point with density of states (11 atoms, 448 k-points, 648-point k-mesh for the density of states, spin-polarised): 32 min on 32 vCPUs (Intel Xeon).", "Our DFT code, r²SCAN+rVV10 single point with density of states, with its SCF unconverged (11 atoms, 448 k-points, 648-point k-mesh for the density of states, spin-polarised): 17 min on 16 vCPUs (Intel Xeon).", "Together these used 36 vCPU-hours.", "Of these, the runs added for the analysis of the shells (methods run: r²SCAN+rVV10) used 9.6 vCPU-hours.", "Of these, the runs added for the analysis of the Fermi level (methods run: r²SCAN+rVV10) used 26 vCPU-hours.", "A calculation may also rest on runs that weren't added for it."]}}